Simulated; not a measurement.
{"fragment": "MoF", "formula": "MoF", "covered_by": "F*, 4 in the cell, or 3.6 a nm²", "face": "Mo(110)", "about": "Part of a network of reactions for the thermal atomic layer deposition of Mo on itself. The slab was cut from the crystal at rev-vdW-DF2's lattice (a = 3.149 Å), and is 6.7 Å thick, with its lowest 50% of atoms held. In rev-vdW-DF2's tests of this slab with Cl, CO and an adatom, a finer k-mesh than the energies' moved an energy of adsorption by up to 0.03 eV (1.5%), a wider cell (where the site was the same) by 0.02 eV (0.8%), and more held layers by 0.02 eV (0.9%), where the percentages are of those energies' mean size. ", "method": "Plane-wave PAW DFT in our DFT code. rev-vdW-DF2 made the structures and vibrations, from starts that learned potentials proposed, and r²SCAN+rVV10, optB88-vdW and RPBE are single points on those structures. optB88-vdW is close kin to rev-vdW-DF2, so their agreement shows little. RPBE has no dispersion, so it binds large fragments too weakly, to the slab and to each other. A star marks what is adsorbed. Energies are electronic, with no zero-point energy unless they say so. PET-MAD ran with D3 dispersion. The slab is Mo64, with its lowest 32 atoms held, in a cell of 1.12 nm² by 22.5 Å, with a dipole correction. Its k-mesh is 2×2 shifted for structures and 3×3 for energies, which are extrapolated from a Gaussian smearing of 0.2 eV. Each energy had a search for lower electronic states. rev-vdW-DF2's also tested for a magnet, and the other methods have spin only where it found one. In a bond or a structure the slab's atoms are marked (s) and the layer's (l), and z is from the slab's highest atom under the layer alone. Atoms count as bonded within 1.22 times the sum of their covalent radii plus 0.1 Å, and hollows of different stacking aren't told apart. Wavenumbers are with the slab held still, so by the reduced mass the stretch of a bond to one of its atoms is too low, by up to about half where that atom is much the lighter. The layer is held still too, so the stretch of a heavy atom's bond to one of its light atoms can be several times too low. The layer's copies are spectators, and whatever the equation names is added to them. Every structure has that same count, which stay whole on the slab but are arranged anew, and its energy is taken against the layer alone, as its own search arranged it, which needn't be the lowest way. What is added can squeeze the spectators into the rest of a small cell, which can cost more than on a wide face at this coverage. Only a metal atom that is added, bare or in a complex, may bond to spectators, and not if one of its ligands is their like. Any other bond to one counts as another species, and so as another step. Whether such a layer would form, or last at a process's temperature, isn't tested here.", "the_layer_alone_in_rev-vdW-DF2": {"copies_by_their_bonds": {"F to 3 Mo": 4}}, "known_errors": ["Against 9 binding energies of H, O and small molecules on Ru, Rh and Ir, derived from measurements, the mean absolute error was 0.33 eV (29% of the mean size) in rev-vdW-DF2, 0.49 (43%) in r²SCAN+rVV10, 0.33 (29%) in optB88-vdW and 0.29 (25%) in RPBE. In rev-vdW-DF2, all of them were too strong. RPBE's error is mostly that of NH₃ and two alkanes, which it binds too weakly or not at all. In rev-vdW-DF2, 7 differences between them of over 0.2 eV (0.61 on average) were 25% off, and 100% had the right sign. So rev-vdW-DF2 missed our pass mark (0.2 eV and 25%, with differences under 50% off and 85% right in sign). Trends between faces are barely tested. No measured case had a halogen, a precursor or a large ligand, or was on Mo or a compound.", "In all 26 whole reactions that were checked against tabulated enthalpies (of metal halides, carbonyls and RuO₄), all four methods put the way from the gaseous precursor to the film too far uphill, by a mean 1.6 to 1.9 eV a molecule (47% to 57% of the mean size). Their spread doesn't show this error, and how it's shared among the steps is unknown.", "That check is of clean faces. Among spectators only two values were checked, water's binding among O on Ru and CO's barrier to burning among O on Rh (with 0.44 of a layer, against the measured 0.5), and the mean absolute error was 0.18 eV (20% of the mean size) in rev-vdW-DF2, 0.33 (37%) in r²SCAN+rVV10, 0.18 (21%) in optB88-vdW and 0.27 (30%) in RPBE. These are too few for a pass.", "A lower arrangement may exist. A fragment that is no step's reactant has seldom had such a start.", "Of 161 random states and tops on covered faces, a search twice as long from another seed found one lower by over 0.1 eV for 29 (18%), by 1.12 eV at most, and only a higher one for 25. It found one for 1 of the 2 that had none.", "In 14 random cases with no spin in the narrower cells, VASP's r²SCAN+rVV10 gave the saddles' heights over their two ends within 0.008 eV of this program's on average (1.0% of their mean size), and 0.04 eV at worst."], "search": "The learned potential PET-MAD relaxed 56 starts, and then 64 changes to the lowest. Some were set aside, as it bonded to a spectator (4 starts); it broke up (4 starts). Another learned potential relaxed the lowest again. DFT relaxed 4 of the proposed structures.", "reaction": "Mo(solid) + HF(g) → MoF* + 0.5 H2(g)", "its_energy_eV": {"covered": {"rev-vdW-DF2": -0.35, "r²SCAN+rVV10": -0.49, "optB88-vdW": -0.51, "RPBE": -0.34, "range": "0.17 eV, 40% of their mean size (0.16 eV without RPBE)", "signs": "agree"}, "clean": {"rev-vdW-DF2": -0.33, "r²SCAN+rVV10": -0.41, "optB88-vdW": -0.49, "RPBE": -0.34}}, "rise_from_the_clean_face_eV": {"rev-vdW-DF2": -0.02, "r²SCAN+rVV10": -0.07, "optB88-vdW": -0.01, "RPBE": 0.0, "range": "0.07 eV, of values near zero (0.06 eV without RPBE)", "signs": "too near zero to tell"}, "in_rev-vdW-DF2": {"bonded": "Mo to 4 Mo", "bonded_on_the_clean_face": "Mo to 4 Mo", "bonds_to_the_slab_Å": {"Mo1–Mo(s)": [2.47, 2.47, 2.74, 2.82]}, "own_bonds_Å": {"Mo1–F2": 1.89}, "bader_charge_e": -0.12, "bader_charges_e": {"Mo1": 0.53, "F2": -0.64}, "work_function_eV": {"the_layer_alone": 4.9, "with_it": 5.52}, "wavenumbers_cm-1": "43 57 119 166 201 615", "to_the_nearest_spectators_Å": ["Mo1–F(l) 4.65", "Mo1–F(l) 5.00", "Mo1–F(l) 5.01"], "structure_Å": "Mo1 0.00 0.00 1.80; F2 -0.03 0.01 3.69; Mo(s) -0.84 -1.38 -0.06; Mo(s) -1.68 1.23 0.03; Mo(s) 1.81 -1.27 0.06; Mo(s) 1.02 1.25 -0.06; F(l) -4.61 -0.43 1.49; F(l) 3.99 3.00 1.44; F(l) -1.50 -4.77 1.43"}, "run_times": ["a search for a fragment's layers with the learned potential PET-MAD (90 atoms): 5,253 s on 16 vCPUs (AMD EPYC).", "anneals by molecular dynamics, and relaxations with a learned potential, and not DFT (68 atoms): 145 s on one shared H100.", "relaxations with a learned potential, and not DFT, 2 runs (68 to 70 atoms): 1 s each on one shared H100.", "rev-vdW-DF2 relaxation of a slab in our DFT code, 8 runs (68 to 70 atoms): 33 to 381 s each on 16 vCPUs (AMD EPYC, Intel Xeon).", "rev-vdW-DF2 single point on a slab in our DFT code, with a search for lower electronic states, 3 runs (68 to 70 atoms): 19 to 330 s each on 16 vCPUs (AMD EPYC).", "a search for a fragment's poses with the learned potential PET-MAD (66 atoms): 68 s on 16 vCPUs (AMD EPYC).", "a search for a fragment's poses among spectators with the learned potential PET-MAD (70 atoms): 185 s on 16 vCPUs (AMD EPYC).", "r²SCAN+rVV10 single point on a slab in our DFT code, with a search for lower electronic states, 2 runs (68 to 70 atoms): 121 to 138 s each on 16 vCPUs (AMD EPYC).", "optB88-vdW single point on a slab in our DFT code, with a search for lower electronic states, 2 runs (68 to 70 atoms): 44 to 173 s each on 16 vCPUs (AMD EPYC, Intel Xeon).", "RPBE single point on a slab in our DFT code, with a search for lower electronic states, 2 runs (68 to 70 atoms): 31 to 143 s each on 16 vCPUs (AMD EPYC, Intel Xeon).", "rev-vdW-DF2 force constants of an adsorbate by finite differences in our DFT code (70 atoms): 149 s on 16 vCPUs (AMD EPYC)."]}